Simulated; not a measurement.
{"formula": "Y3Ni2AuIn3", "space_group": "P-62m", "property": "optical response and colour of a metal", "method": {"name": "r²SCAN", "program": "dft", "known_error": "In our tests on 21 metals, its reflectance near 633 nm missed the measured one by 4 percentage points in the median, but by 19 to 28 in copper, TiN and AuAl₂, and in an earlier test by 38 in VN."}, "notes": ["The spectrum is that of independent particles, without local fields or spin–orbit coupling. The free electrons' damping isn't calculated, but taken as 0.1 eV. The transitions between bands are smeared by 0.1 eV, and their lifetimes, which would smooth peaks and dips, are left out.", "A reflectance is a flat surface's at normal incidence, and the colour is that of its mirror reflection in daylight. They and ε are means over polarisations. The film is free-standing and has that mean ε, and the sunlight is AM1.5G. The sphere is far smaller than the wavelength, and a value for a range is a mean over photon energy. The dip is the lowest clear local minimum from 390 to 750 nm, and its place is only rough.", "The lowest plasmon is taken as the first energy at which ε₁ rises through zero with an ε₂ under 2, or under 5 if that zero is sharp. The strongest peak of energy loss can lie far higher. Over 8 eV ε₁ often grazes zero, so the plasmon can be many eV wide, and another zero could have counted. Its energy hasn't been tested against measurement."], "values": {"unscreened_plasma_energy_of_free_electrons_eV": 3.66, "least_unscreened_plasma_energy_over_polarisations_eV": 2.68, "polarisation_of_plasmon_and_onset": "along c", "lowest_plasmon_eV": 12.54, "interband_onset_eV": null, "reflectance_percent": {"450 nm": 54, "550 nm": 53, "633 nm": 56, "650 nm": 54}, "permittivity_at_633_nm": {"ε1": 3.8, "ε2": 26}, "dip_in_reflectance": {"wavelength_nm": 400, "reflectance_percent": 44}, "interband_ε2": {"0.5 eV": 20, "0.75 eV": 24, "1 eV": 24, "1.25 eV": 23, "1.5 eV": 28, "2 eV": 26, "3 eV": 12, "5 eV": 6.2}, "colour_CIELAB": {"L*": 79, "a*": 1, "b*": 2, "C*": 2}, "sunlight_absorbed_by_an_opaque_piece_percent": 44, "daylight_through_a_10_nm_film_percent": 21, "width_of_hyperbolic_range_eV": 0.0, "absorption_of_a_small_sphere_in_water_um2_per_um3": {"400 to 700 nm": 16, "700 to 1350 nm": 4.9}, "mean_interband_ε2_from_800_to_2500_nm": 24}, "structure": {"cell": {"a": 7.585, "c": 3.811}, "sites": [["Y", "3f", 0.4066, 0, 0], ["Ni", "2d", "1/3", "2/3", 0.5], ["Au", "1a", 0, 0, 0], ["In", "3g", 0.7243, 0, 0.5]], "relaxed_in": "r²SCAN", "starting_structure": "a calculated one from the Open Quantum Materials Database"}, "ground_state": {"method": "r²SCAN", "program": "dft", "energy_above_hull_meV_per_atom": 38, "magnetic_order": "none"}, "notes_on_the_results": {"notes": ["The free electrons' plasma energy is 3.66 eV (2.7 across c and 5.1 along c). The plasmon is given for light polarised along c, where the crystal conducts best. That polarisation's ε₁ first rises through zero at 0.96 eV, but with an ε₂ of 13 that is too damped to count as a plasmon. The lowest zero that is sharp, or has little loss, is the plasmon at 12.54 eV.", "Up to 8 eV, the mean ε₂ of the transitions between bands has a local peak of 29 at 1.5 eV. For light polarised along c, the ε₂ of the transitions between bands is already over 1 at 0.3 eV, the lowest energy that is looked at, so no onset is given. A clear window, in which it stays under 1 just above the plasmon, is looked for only where the plasmon lies under 5 eV.", "At 633 nm, by axis, ε is 6.2 + 28i across c and −1.1 + 20i along c.", "Between 0.5 and 5 eV, a small sphere of it in water absorbs with its most prominent peak at 3.04 eV, where its cross-section for each volume is 25 μm² per μm³ and ε is −2.0 + 12i for the polarisation that absorbs most. By 5 eV that cross-section has risen further, to 82. The sphere's plasmon needs ε₁ near −3.5 and a small ε₂.", "From 1.58 eV to 2.05 eV, ε₁ is negative for one polarisation and positive for another, and that is the widest of several such stretches. But to count as hyperbolic it has to be larger in size than ε₂ in both, and no such range is 0.05 eV wide. Within that stretch it comes nearest at 1.68 eV, where ε is 4.8 + 26i across c and −3.4 + 23i along c."]}, "run_times": {"this_property": ["r²SCAN single point with independent-particle optics (9 atoms, 432 k-points, 146 bands, k·p interpolation between the k-points): 2.0 min on 4 vCPUs (AMD EPYC)."]}}